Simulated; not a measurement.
{"material": "amorphous Fe₇₁B₁₉P₁₀", "nominal_atomic_percent": {"B": 19.0, "Fe": 71.0, "P": 10.0}, "how_its_cells_were_made": "The learned potential PET-OMat-S 1.0 cooled 4 melts of about 100 atoms (starting temperature 2400 to 2500 K) at 65 to 70 K/ps, with its pressure corrected to DFT's, to 45% of their starting temperature, and then to 300 K in a few ps. VASP, in r²SCAN at one k-point, with collinear spin from a ferromagnetic start, then relaxed each glass's atoms and volume at 0 K. So fast a quench leaves more disorder than a real glass has, and the composition may really crystallise or unmix.", "cell": "Number 1 of 4. One cell's values scatter about the glass's.", "atoms_in_the_cell": {"B": 18, "Fe": 69, "P": 10}, "structure": {"method": "A learned potential's quench, relaxed in r²SCAN by VASP.", "cubic_cell_side_angstrom": 10.094, "positions_angstrom": {"B": [[5.29, 3.86, 7.26], [5.41, 7.16, 6.9], [6.77, 9.25, 9.84], [5.27, 9.74, 3.03], [7.8, 9.03, 5.97], [1.72, 5.01, 7.78], [0.27, 5.09, 6.7], [8.59, 0.8, 2.83], [5.35, 8.14, 0.29], [6.01, 4.69, 1.62], [0.88, 8.68, 3.82], [8.29, 9.8, 8.96], [8.27, 6.6, 7.93], [3.36, 5.51, 5.18], [2.08, 9.95, 3.95], [9.34, 10.02, 5.96], [9.44, 6.54, 6.39], [3.95, 0.08, 6.41]], "Fe": [[9.38, 9.0, 2.41], [8.58, 7.85, 9.84], [7.51, 0.66, 7.21], [1.47, 9.39, 5.91], [5.02, 1.74, 7.35], [4.11, 3.48, 5.51], [8.06, 0.3, 0.91], [8.39, 4.99, 9.44], [7.38, 6.99, 5.86], [3.92, 1.53, 9.73], [1.64, 6.66, 6.28], [7.26, 3.08, 8.05], [6.61, 6.32, 0.42], [0.05, 0.49, 7.8], [9.29, 8.42, 7.39], [7.41, 3.08, 0.92], [0.11, 1.59, 1.75], [5.2, 10.07, 0.96], [0.79, 7.28, 0.51], [1.42, 4.76, 10.02], [5.01, 9.59, 8.48], [2.32, 2.77, 1.78], [4.25, 5.89, 0.87], [5.48, 4.07, 9.42], [8.91, 1.77, 9.31], [1.72, 3.9, 5.99], [9.84, 5.26, 4.69], [8.15, 4.89, 2.3], [3.9, 5.55, 7.13], [6.63, 8.68, 4.11], [4.81, 6.99, 8.87], [3.51, 0.69, 2.62], [1.95, 8.84, 2.12], [3.13, 3.36, 8.0], [8.33, 4.77, 6.75], [6.56, 1.23, 2.59], [7.83, 0.62, 4.74], [4.41, 7.9, 2.35], [3.43, 8.18, 7.02], [6.95, 8.18, 8.05], [6.83, 8.51, 1.78], [0.36, 6.79, 2.96], [0.4, 4.21, 2.3], [2.05, 4.73, 3.85], [2.52, 6.54, 8.89], [4.99, 2.8, 1.41], [0.15, 0.57, 4.1], [6.43, 6.34, 3.17], [5.73, 5.16, 5.57], [0.13, 6.33, 8.39], [2.64, 0.38, 8.02], [2.76, 1.42, 5.32], [0.24, 9.65, 10.06], [2.48, 7.2, 4.11], [9.39, 8.06, 4.88], [8.58, 2.74, 3.59], [9.25, 2.23, 6.19], [6.14, 3.57, 3.39], [6.4, 1.4, 9.52], [6.45, 5.61, 7.9], [1.38, 2.13, 9.55], [3.23, 8.67, 10.02], [3.86, 9.24, 4.53], [0.05, 3.61, 8.14], [4.29, 5.24, 3.23], [4.78, 7.15, 4.95], [5.28, 1.08, 4.82], [5.76, 9.19, 6.23], [6.74, 2.85, 5.69]], "P": [[3.37, 3.75, 0.06], [2.2, 5.93, 1.92], [0.73, 2.82, 4.14], [7.68, 4.77, 4.55], [8.52, 6.99, 1.8], [1.45, 2.04, 7.13], [9.72, 3.48, 0.42], [3.96, 2.71, 3.47], [1.37, 8.44, 8.24], [2.21, 0.54, 0.77]]}}, "density": {"method": "The volume that VASP's r²SCAN gave after the learned potential's quench.", "known_error": "Against 31 measured amorphous metals it was 3% high on average, and its root-mean-square error in a change was 9%.", "g_per_cm3": 7.04}}